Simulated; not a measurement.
{"material": "amorphous Al₈₄Y₁₆ oxide", "family": "amorphous high-κ oxides", "design": {"base": "Al", "second": "Y", "second_percent": 16, "third": null, "third_percent": 0, "fourth": null, "fourth_percent": 0, "nitrogen": 0}, "nominal_atomic_percent": {"Al": 33.6, "O": 60.0, "Y": 6.4}, "method": "One cell of this glass, which learned potentials quenched from the melt and DFT then relaxed. One cell's values scatter about the glass's. Springs kept the hot anions from pairing. So fast a quench leaves more disorder than a real glass has, and the composition may really crystallise or unmix. VASP then calculated the cells in r²SCAN+rVV10 at one k-point, without spin. A cell counts as relaxed if no force is over 0.15 eV/Å. A learned potential proposes how the ions follow a strain or a field, and directions in which it slides are pinned. That can leave one cell's modulus a fifth too high. The moduli are Voigt's averages, an upper bound. Neighbours are counted within 1.32 times the cation's usual distance to its three nearest anions, and their means are over the cations. The mean bond length averages each kind of bond's median. The formation energy is from the elements' crystals and molecules, whose runs had their own cutoff and k-meshes, with no correction. The electrons' responses are plain r²SCAN's. The spectrum is of independent electrons on a finer mesh, with the empty bands raised by HSE06's shift. Tauc's line is fitted where α is 30,000 to 200,000 per cm, and no gap is given where it ends well below the cells' lowest transitions. The index is at 633 nm, from ε∞ in a finite field, with that spectrum's dispersion.", "check_against_measurements": {"summary": "Against measurements on dense films and bulk glasses of oxides and oxynitrides, this method's mean error, and its root-mean-square error in a change, were: density 1% low and 5% (45 cases); Young's modulus 18% low and 21% (29 cases); index 1% high and 3% (34 cases); dielectric constant κ 3% low and 37% (76 cases); Tauc gap 13% low and 23% (31 cases, and 1 with no value). Over amorphous materials of all sorts, they were 1% high and 2% for 50 bond lengths, and 1% high and 13% for 53 coordination numbers. No formation energy or thermal conductivity was compared.", "properties": {"density": {"bar": "met", "least_change_taken_as_resolved": "12%"}, "Young's modulus": {"bar": "missed, with an error in a change of 21% (23% among films), against a bar of 11% and 64% for predicting no change", "least_change_taken_as_resolved": "26%"}, "refractive index": {"bar": "missed, with an error in a change of 4.1% among films, against a bar of 3.5% and 19% for predicting no change", "least_change_taken_as_resolved": "7%"}, "dielectric constant κ": {"bar": "missed, with an error in a change of 37% (45% among films), against a bar of 15% and 90% for predicting no change", "least_change_taken_as_resolved": "57%"}, "Tauc gap": {"bar": "missed, with an error in a change of 23%, against a bar of 9% and 39% for predicting no change", "least_change_taken_as_resolved": "26%"}, "mean bond length": {"bar": "missed, with an error in a change of 2.7% among films, against a bar of 2% and 22% for predicting no change", "least_change_taken_as_resolved": "4%"}, "mean coordination number": {"bar": "missed, with an error in a change of 13% (15% among films), against a bar of 10% and 69% for predicting no change", "least_change_taken_as_resolved": "17%"}}}, "atoms_in_the_cell": {"Al": 33, "O": 60, "Y": 7}, "density_g_per_cm3": 3.584, "youngs_modulus_gpa": 139.993, "mean_coordination": 4.9, "mean_bond_length_angstrom": 1.924, "formation_energy_ev_per_atom": -3.344, "static_dielectric_constant": 9.98, "refractive_index": 1.733, "tauc_gap_ev": 6.059, "bulk_modulus_gpa": 114.019, "shear_modulus_gpa": 54.036, "electronic_dielectric_constant": 2.952, "hse06_gap_between_levels_at_gamma_ev": 5.506, "failures": [], "structure_from_the_learned_potential": {"cubic_cell_side_angstrom": 10.463, "positions_angstrom": {"Al": [[8.807, 0.266, 0.75], [4.471, 1.633, 1.066], [2.668, 7.46, 1.106], [3.994, 9.466, 2.818], [7.347, 2.323, 2.589], [3.958, 4.292, 4.491], [8.87, 8.592, 7.5], [2.255, 1.243, 3.463], [9.996, 5.887, 6.093], [9.478, 3.179, 0.478], [2.379, 6.021, 6.636], [6.614, 4.593, 1.128], [5.137, 7.079, 6.754], [6.763, 9.564, 2.991], [6.234, 10.08, 6.174], [3.433, 4.513, 1.525], [7.409, 7.525, 5.187], [8.597, 5.676, 2.501], [0.441, 5.503, 1.203], [6.414, 2.732, 6.383], [6.625, 4.919, 4.572], [9.143, 3.178, 5.196], [9.563, 7.857, 9.966], [5.095, 1.614, 4.209], [0.621, 10.121, 7.805], [10.46, 8.413, 2.149], [7.009, 2.618, 9.689], [6.521, 0.27, 8.738], [9.027, 1.764, 8.182], [3.432, 0.686, 7.83], [5.036, 6.765, 2.705], [0.508, 5.148, 8.966], [4.21, 9.534, 10.197]], "O": [[0.079, 9.183, 3.673], [3.462, 7.344, 6.391], [8.751, 3.226, 9.244], [10.121, 6.691, 2.348], [6.098, 8.1, 2.244], [2.147, 10.307, 6.918], [7.656, 2.906, 0.937], [7.59, 9.85, 7.353], [10.366, 4.4, 5.191], [7.109, 4.238, 2.875], [6.285, 4.297, 9.84], [8.101, 0.673, 9.655], [7.168, 1.93, 7.882], [0.798, 1.541, 4.366], [0.212, 1.131, 8.618], [5.918, 8.397, 5.893], [5.524, 2.087, 2.495], [9.227, 8.97, 0.896], [1.354, 8.525, 1.094], [4.431, 10.256, 1.31], [6.446, 6.074, 6.046], [5.403, 6.436, 8.382], [2.671, 1.528, 1.784], [5.854, 9.346, 9.603], [8.771, 7.231, 6.316], [6.424, 1.213, 5.405], [3.03, 4.036, 3.087], [0.99, 6.799, 5.924], [5.471, 3.389, 4.839], [9.596, 2.008, 6.452], [5.584, 1.556, 10.003], [5.283, 10.221, 3.787], [2.106, 5.372, 8.264], [2.922, 4.535, 5.879], [7.635, 6.037, 1.032], [10.444, 6.357, 10.157], [9.693, 4.358, 1.815], [2.882, 2.371, 7.95], [4.986, 5.507, 1.39], [5.075, 0.226, 7.433], [7.852, 6.262, 4.005], [3.899, 7.834, 10.42], [3.404, 1.911, 4.697], [7.706, 3.942, 5.848], [3.029, 0.131, 9.464], [0.643, 3.874, 10.239], [8.118, 7.516, 8.958], [9.774, 5.211, 7.709], [10.293, 8.801, 8.682], [5.013, 5.732, 4.077], [3.669, 3.254, 0.309], [2.635, 9.995, 3.724], [10.15, 9.588, 6.387], [5.59, 3.85, 7.402], [7.751, 9.139, 4.385], [8.551, 2.233, 3.858], [2.208, 5.742, 1.127], [10.063, 1.524, 0.87], [3.547, 7.722, 2.675], [7.696, 0.4, 2.172]], "Y": [[1.59, 2.698, 6.047], [9.382, 0.278, 4.627], [6.192, 7.334, 10.244], [7.402, 5.23, 7.904], [1.644, 1.792, 10.297], [1.642, 8.807, 5.25], [4.097, 4.202, 8.743]]}}, "structure_relaxed_by_dft": {"cubic_cell_side_angstrom": 10.464, "positions_angstrom": {"Al": [[8.803, 0.261, 0.752], [4.475, 1.629, 1.065], [2.671, 7.463, 1.106], [3.984, 9.474, 2.814], [7.345, 2.327, 2.595], [3.956, 4.297, 4.486], [8.872, 8.599, 7.502], [2.245, 1.246, 3.466], [9.985, 5.901, 6.086], [9.478, 3.174, 0.484], [2.37, 6.022, 6.631], [6.615, 4.588, 1.13], [5.139, 7.071, 6.759], [6.76, 9.569, 2.994], [6.244, 10.075, 6.155], [3.436, 4.513, 1.518], [7.404, 7.522, 5.191], [8.6, 5.678, 2.503], [0.445, 5.497, 1.199], [6.418, 2.727, 6.382], [6.626, 4.916, 4.577], [9.148, 3.182, 5.189], [9.564, 7.855, 9.965], [5.092, 1.616, 4.211], [0.63, 10.116, 7.812], [10.458, 8.42, 2.154], [7.01, 2.61, 9.695], [6.524, 0.274, 8.725], [9.03, 1.765, 8.188], [3.439, 0.69, 7.826], [5.046, 6.769, 2.705], [0.501, 5.144, 8.962], [4.22, 9.534, 10.192]], "O": [[0.061, 9.185, 3.681], [3.466, 7.334, 6.396], [8.755, 3.228, 9.253], [10.12, 6.695, 2.338], [6.119, 8.095, 2.253], [2.157, 10.297, 6.926], [7.657, 2.901, 0.941], [7.592, 9.859, 7.348], [10.361, 4.412, 5.188], [7.109, 4.237, 2.878], [6.284, 4.29, 9.845], [8.098, 0.678, 9.655], [7.169, 1.938, 7.884], [0.789, 1.548, 4.375], [0.214, 1.131, 8.618], [5.914, 8.391, 5.903], [5.525, 2.083, 2.497], [9.229, 8.971, 0.892], [1.361, 8.535, 1.111], [4.442, 10.251, 1.306], [6.453, 6.07, 6.049], [5.408, 6.423, 8.387], [2.677, 1.514, 1.784], [5.859, 9.346, 9.588], [8.769, 7.245, 6.318], [6.428, 1.215, 5.399], [3.034, 4.036, 3.081], [0.984, 6.805, 5.921], [5.465, 3.392, 4.84], [9.59, 2.023, 6.461], [5.586, 1.551, 10.005], [5.276, 10.223, 3.787], [2.098, 5.361, 8.255], [2.917, 4.538, 5.871], [7.638, 6.033, 1.03], [10.446, 6.354, 10.154], [9.69, 4.359, 1.812], [2.877, 2.372, 7.944], [4.986, 5.506, 1.393], [5.084, 0.235, 7.421], [7.857, 6.263, 4.007], [3.901, 7.835, 10.42], [3.402, 1.907, 4.696], [7.704, 3.935, 5.836], [3.044, 0.142, 9.467], [0.644, 3.876, 10.245], [8.121, 7.521, 8.955], [9.77, 5.218, 7.702], [10.298, 8.802, 8.688], [5.016, 5.733, 4.077], [3.675, 3.249, 0.309], [2.629, 10.0, 3.724], [10.152, 9.591, 6.397], [5.588, 3.846, 7.397], [7.728, 9.155, 4.41], [8.553, 2.228, 3.858], [2.211, 5.746, 1.127], [10.064, 1.515, 0.873], [3.557, 7.727, 2.669], [7.689, 0.4, 2.167]], "Y": [[1.584, 2.709, 6.056], [9.375, 0.277, 4.645], [6.194, 7.329, 10.24], [7.404, 5.217, 7.914], [1.646, 1.791, 10.303], [1.643, 8.811, 5.254], [4.1, 4.205, 8.742]]}}, "run_times": ["melt and quench on the learned potential PET-MAD-S 1.6 (with VASP's single points, to correct its pressure), 6 runs (100 atoms): 2,383 to 8,723 s each on 4 vCPUs (AMD EPYC, Intel Xeon).", "r²SCAN+rVV10 relaxation in VASP, 6 runs (100 atoms): 163 to 638 s each on 16 vCPUs (AMD EPYC, Intel Xeon).", "r²SCAN response to a field in VASP, 4 runs (100 atoms): 770 to 1,742 s each on 16 vCPUs (AMD EPYC, Intel Xeon).", "r²SCAN+rVV10 force constants in VASP, 4 runs (100 atoms): 373 to 624 s each on 16 vCPUs (AMD EPYC, Intel Xeon).", "r²SCAN+rVV10 elastic constants in VASP, 6 runs (100 atoms): 603 to 1,161 s each on 16 vCPUs (AMD EPYC, Intel Xeon).", "HSE06 levels in VASP, 4 runs (100 atoms): 166 to 264 s each on 16 vCPUs (AMD EPYC, Intel Xeon).", "r²SCAN optical spectrum in VASP, 4 runs (100 atoms): 353 to 592 s each on 16 vCPUs (AMD EPYC, Intel Xeon)."]}